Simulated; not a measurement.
{"series": "SiHI2* → SiI2* + H* on Mo₃Si(110)", "what_changes": "the layer that covers the face", "about": "These values are gathered from the members' own records, and the series may have further members that aren't given here. A pair of members is compared in the methods that have both. The methods disagree on it if two put it in opposite orders, each by more than any stated margin, and it's otherwise too close to tell if one is within that margin. Signs are counted likewise. A percentage is null where the mean size is within the margin. Agreement between methods doesn't show that they're right.", "quantities": [{"quantity": "the top above the reactants, in eV", "methods_and_checks": ["Plane-wave PAW DFT. rev-vdW-DF2 made the structures and vibrations, from starts that learned potentials proposed, and r²SCAN+rVV10, optB88-vdW and RPBE are single points on those structures. optB88-vdW is close kin to rev-vdW-DF2, so their agreement shows little. RPBE has no dispersion, so it binds large fragments too weakly, to the slab and to each other. A star marks what is adsorbed. Energies are electronic, with no zero-point energy unless they say so. PET-MAD ran with D3 dispersion. A covered cell keeps its whole layer, and no barrier to getting through that is counted. Against 15 barriers of small molecules on Ru, Rh, Ir and NiAl, derived from measurements (three are those of functionals that match molecular beams, one of them RPBE), the mean absolute error was 0.41 eV (46% of the mean size) in rev-vdW-DF2, 0.50 (55%) in r²SCAN+rVV10, 0.35 (39%) in optB88-vdW and 0.16 (18%) in RPBE. On average rev-vdW-DF2 put the 7 from the gas 0.56 eV (77%) too low, the 5 splittings on the surface 0.29 eV (31%) too low and the 3 recombinations 0.28 eV (22%) too high. In rev-vdW-DF2, 29 differences between them of over 0.2 eV (0.87 on average) were 58% off, and 86% had the right sign. So rev-vdW-DF2 missed our pass mark (0.2 eV and 25%, with differences under 50% off and 85% right in sign). RPBE met it. Trends between faces are barely tested. No measured case had a halogen, a precursor or a large ligand, or was on Mo or a silicide. That check is of clean faces. Among spectators only two values were checked, water's binding among O on Ru and CO's barrier to burning among O on Rh (with 0.44 of a layer, against the measured 0.5), and the mean absolute error was 0.18 eV (20% of the mean size) in rev-vdW-DF2, 0.33 (37%) in r²SCAN+rVV10, 0.18 (21%) in optB88-vdW and 0.27 (30%) in RPBE. These are too few for a pass."], "members": [{"member": "none", "rev-vdW-DF2": 0.62, "r²SCAN+rVV10": 0.54, "optB88-vdW": 0.69, "RPBE": 0.47}, {"member": "Cl*, 6 in the cell, or 4.4 a nm²", "note": "Its own record lists doubts. ", "rev-vdW-DF2": 0.37, "r²SCAN+rVV10": 0.26, "optB88-vdW": 0.51, "RPBE": 0.25}, {"member": "O*, 8 in the cell, or 5.9 a nm²", "note": "Its own record lists doubts. ", "r²SCAN+rVV10": 0.95, "optB88-vdW": 1.03, "RPBE": 0.77}, {"member": "Si*, 16 in the cell, or 11.8 a nm²", "note": "Its own record lists doubts.", "rev-vdW-DF2": 0.71, "r²SCAN+rVV10": 0.9, "optB88-vdW": 0.76, "RPBE": 0.71}, {"member": "F*, 20 in the cell, or 14.8 a nm²", "note": "Its own record lists doubts. ", "rev-vdW-DF2": 0.42, "r²SCAN+rVV10": 0.4, "optB88-vdW": 0.53, "RPBE": 0.72}]}]}